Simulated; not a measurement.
{"formula": "Ag2SeO3", "space_group": "P2_1/c", "property": "point defect", "of": {"defect": "S on O's site", "site": ["O", "4e", 0.2739, 0.5347, 0.313]}, "method": {"name": "r²SCAN supercell at one k-point, searched from several starting structures in PBEsol, corrected for its size, and set against HSE06's band edges", "program": "VASP 6.6.1, with our DFT code for the band edges and the permittivity, and pydefect 0.10.1 for the correction", "known_error": "This sort of defect wasn't checked systematically, but donors' levels deeper than 0.1 eV were 0.4 eV from measured ones on average, and anion vacancies' 0.6 eV; formation energies were 0.5 eV off for Schottky and Frenkel pairs, nearly all in halides, and a like calculation of neutral oxygen vacancies was 0.8 eV off."}, "notes": ["An electron that might trap itself beside it wasn't sought. Only the nearest neighbours are listed, so longer bonds may be left out.", "The remaining notes are on the crystal's structure and ground state.", "r²SCAN puts Cu's and Ag's filled d levels too high, so such a compound's gap is typically 0.8 to 1.5 eV too narrow, and can close."], "caution": "Some of these results are doubtful; see the notes after them.", "structure": {"cell": {"a": 4.821, "b": 10.358, "c": 6.986, "beta": 89.7}, "sites": [["Ag", "4e", 0.2293, 0.0848, 0.1271], ["Ag", "4e", 0.2217, 0.7492, 0.0965], ["Se", "4e", 0.2515, 0.0924, 0.6578], ["O", "4e", 0.1034, 0.6064, 0.8557], ["O", "4e", 0.2739, 0.5347, 0.313], ["O", "4e", 0.3124, 0.2186, 0.812]], "relaxed_in": "r²SCAN", "starting_structure": "a calculated one from the Materials Project"}, "values": {"stable_charges": null, "transition_levels": null, "formation_energy_with_fermi_level_at_valence_band_top_eV": null, "formation_energy_with_fermi_level_in_mid_gap_eV": null}, "ground_state": {"method": "r²SCAN", "program": "our DFT code", "energy_above_hull_meV_per_atom": 0, "magnetic_order": "none"}, "notes_on_the_results": {"notes": ["Charges from +2 to −2 were calculated, in a supercell of 96 atoms whose images lie 11.9 Å apart. There, at one mean-value k-point, away from Γ, VASP relaxed 17 defect structures with PBEsol, and then, with r²SCAN, the best at each charge that the defect held. A relaxation stops, often at its first step in the second functional, once it is predicted to gain under 4 meV more in the first or 8 meV in the second, and that gain is counted. One that runs out of steps may have up to 50 meV left. The size correction (after Kumagai and Oba) uses a static permittivity of 8.4 to 11.7 by axis. Of three sites it is on the one that is lowest at a charge of 0, by 0.05 and 0.14 eV in PBEsol. Its other charges were started only there, and on another site its levels may differ.", "The band edges are HSE06's, by our DFT code, 3.3 eV apart. Aligned by the mean electrostatic potential, HSE06's valence-band top lies 0.82 eV below r²SCAN's, and its conduction-band bottom 0.35 eV above r²SCAN's, whose gap is 2.18 eV with the supercell's settings. Unless it is said below, a deep level stays put while those edges move, so its depth changes by that edge's shift.", "The defect's levels aren't settled, since at a charge of −2 the whole cell rearranged. Started from the same rearrangement, the perfect supercell gains nothing that matters in PBEsol, so the rearrangement is the defect's own, and reaches too far for this cell.", "The study goes on without counting those runs of the defect, so none of the numbers below is settled. That leaves no calculated state at a charge of −2, though one there may be stable. It may lie far lower, so any formation energy below may be far too high, and any charge beyond those that were calculated is a guess. As the Fermi level rises through the gap, the defect's charge goes from +1 to 0, then −1. (+1/0) lies 0.83 eV above the valence-band top and 2.51 eV below the conduction-band bottom. (0/−1) lies 2.93 eV above the valence-band top and 0.41 eV below the conduction-band bottom.", "At a charge of 0, it has 1 Se at 2.28 Å and 5 Ag at 2.52 to 2.84 Å, where O had 1 Se at 1.71 Å and 4 Ag at 2.49 to 2.70 Å, and lies 0.3 Å off the site. At a charge of −1, with one unpaired electron and 42% of the atoms' spin on one Se, it has 5 Ag at 2.40 to 2.70 Å and 1 Se at 2.81 Å, where O had 1 Se at 1.71 Å and 4 Ag at 2.49 to 2.70 Å, and lies 0.6 Å off the site. At a charge of +1, with one unpaired electron and 43% of the atoms' spin on two Ag and one S, it has 1 Se at 2.32 Å and 5 Ag at 2.49 to 2.91 Å, where O had 1 Se at 1.71 Å and 4 Ag at 2.49 to 2.70 Å, and lies 0.5 Å off the site.", "Formation energy, not settled: 3.06 eV with the Fermi level in mid-gap (2.23 eV at the valence-band top and 2.65 eV at the conduction-band bottom), with chemical potentials, counted from the elements at 0 K, of −2.85 eV for S and −0.99 eV for O, in equilibrium with solid SeO₂ from the Materials Project, solid Ag₂Se from the Materials Project and solid Ag₃SO₄ from our own calculations. By these energies the crystal can't form from O₂ at 1000 K and 1 bar (−1.10 eV for O), so the growth that needs the least of that gas is taken, whether or not it is the best.", "At a charge of +1 the defect can capture an electron from the conduction-band bottom, which frees 2.51 eV. Its luminescence isn't settled, since its levels aren't, so these numbers are only for information. The atoms then move, by 5.0 amu^½ Å in mass-weighted distance, and give 0.37 eV to phonons, so the emission peaks at 2.14 eV. Of that relaxation, 0.18 eV is the correction for the cell's size, mostly for the ions' polarisation beyond it. The motion and its forces are only those within the cell. By the forces that set off that motion, the phonons' mean energy is 34 meV, and so the Huang–Rhys factor is 11. That makes the band 0.26 eV wide at half its height in the cold, and 0.35 eV at 300 K. The two states' parabolas cross 3.1 eV up, which is the classical barrier to capture without light. Any error in HSE06's gap passes into these energies.", "At a charge of −2 at least one starting structure didn't settle, or rearranged the whole cell, and is left out.", "These further numbers aren't settled. A state at a charge of −2 isn't counted, since the whole cell rearranged. If it is counted, then by r²SCAN's own states, at +2, +1, 0, −1 and −2, (−1/−2) lies 0.09 eV below the conduction-band bottom."]}, "run_times": {"this_property": ["Our DFT code, r²SCAN single point (24 atoms, 36 k-points): 17 s on 4 vCPUs (AMD EPYC).", "Our DFT code, HSE06 single point with band energies (24 atoms, 45 k-points, bands at 3 k-points): 5.8 min on 16 vCPUs (AMD EPYC).", "Our DFT code, r²SCAN single point with band energies (24 atoms, 72 k-points, bands at 4 k-points): 13 s on 16 vCPUs (AMD EPYC).", "Our DFT code, r²SCAN DFPT Γ-point phonons, permittivity and Born charges with their ground state (24 atoms, 48 k-points, further k-points of its own for the field's response): 2.4 min on 16 vCPUs (AMD EPYC).", "pydefect, finite-size charge corrections, 23 runs: 2 to 6 s each on 4 vCPUs (AMD EPYC), summing to 79 s.", "Its runs, timed or not, include those on the perfect crystal, and any on an element, but not those behind its hull of competing phases."]}}